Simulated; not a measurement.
{"formula": "GdTaO4", "space_group": "I4_1/a", "property": "magnetic ground state among collinear orders", "method": {"name": "r²SCAN", "program": "dft", "known_error": "On compounds whose moments are Gd's in our tests, it told rightly whether a magnet has a net moment or is an antiferromagnet in 74 of 88, and gave a net moment to 14 of the 68 antiferromagnets. Its competing phases and elements may have used one too. Put on one zero, their energies agreed within 0.13 meV per atom in nine of ten, but about one magnetic run in fifty ended in another state."}, "notes": ["The moments are spins alone, and a site's is that within a sphere whose radius is about 0.4 of its atom's shortest bond.", "The values with spin–orbit coupling rest on a further run, with no atom moved and the spins started along c. All the others leave it out.", "In a wide-gap oxide of Ti, V, Nb, Ta, Mo or W, the gap in r²SCAN is typically 0 to 15% below the measured edge of absorption, by our tests."], "caution": "Some of these results are doubtful; see the notes after them.", "values": {"magnetic_order": "antiferromagnetic", "kind_of_order_is_decided_in_this_method": true, "net_moment_μB_per_formula_unit": 0.0, "site_moments_μB": {"Gd": [6.89, -6.89]}, "with_spin_orbit": {"sizes_of_spin_moments_μB": {"Gd": 6.86}}, "without_it_on_the_same_k_points": {"sizes_of_spin_moments_μB": {"Gd": 6.89}}, "list_of_orders": [{"order": "the ground state's order (spins opposed in all of the Gd–Gd pairs at 3.82 Å and none at 5.25 Å)", "energy_meV_per_magnetic_atom": -0.8}, {"order": "spins opposed in 3/4 of the Gd–Gd pairs at 3.82 Å and half at 5.25 Å", "energy_meV_per_magnetic_atom": -0.6}, {"order": "spins opposed in half of the Gd–Gd pairs at 3.82 Å and none at 5.25 Å", "energy_meV_per_magnetic_atom": -0.4}, {"order": "spins opposed in half of the Gd–Gd pairs at 3.82 Å and all at 5.25 Å", "energy_meV_per_magnetic_atom": -0.4}, {"order": "parallel spins", "energy_meV_per_magnetic_atom": 0}]}, "measured": ["Measured on GdTaO4 (C2/c): saturation moment per atom 1.147 μB (powder, saturating magnetisation at 2 K and 9 T)."], "structure": {"origin_choice": 2, "cell": {"a": 5.25, "c": 11.115}, "sites": [["Gd", "4a", 0, 0.25, 0.125], ["Ta", "4b", 0, 0.25, 0.625], ["O", "16f", 0.175, 0.0033, 0.7146]], "relaxed_in": "r²SCAN", "starting_structure": "a guess, made by putting other elements into another crystal's structure, and relaxing or resizing it with learned potentials"}, "ground_state": {"method": "r²SCAN", "program": "dft", "energy_above_hull_meV_per_atom": 16}, "notes_on_the_results": {"notes": ["By their coarse meshes of k-points, the list's energies can be several meV off.", "The lowest orders that were compared lie within 1 meV per magnetic atom of each other, so in this method the crystal would order only below about 10 K, if at all, unless other pairs of spins couple more strongly.", "In a separate calculation of its elastic constants at 0 K, a strain lowered the structure's energy, so it came out mechanically unstable. These values are for it undistorted.", "The crystal lies 16 meV per atom above another structure of this formula, one from the Materials Project in space group P2/c.", "Spins are opposed in all of the Gd–Gd pairs at 3.82 Å and in none at 5.25 Å. The spins form alternating (001) layers, 2.8 Å apart.", "This is the lowest state found from six collinear starts. The list's distances and energies, per Gd, are from rougher runs with fewer k-points, on the structure relaxed from parallel spins. With the full k-points, and relaxed only where that promised a gain, this state lies 0.8 meV per Gd below parallel spins. Relaxing this order promised next to no gain, so its structure is the one to which the parallel start relaxed. The list leaves out further states, from −0.2 up."]}}